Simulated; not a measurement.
{"material": "amorphous Si₇₄Ca₂₆ oxynitride with 35% N", "family": "silicate glasses and oxynitrides", "design": {"base": "Si", "second": "Ca", "second_percent": 26, "third": null, "third_percent": 0, "fourth": null, "fourth_percent": 0, "nitrogen": 35}, "nominal_atomic_percent": {"Ca": 10.48, "N": 20.89, "O": 38.8, "Si": 29.83}, "method": "The learned potential PET-MAD-S 1.6 cooled 6 melts of about 100 atoms (starting temperature 3700 to 4400 K) at 80 to 97 K/ps, with its pressure corrected to DFT's, to 45% of their starting temperature, and then to 300 K in a few ps. r²SCAN+rVV10 then relaxed each glass's atoms and volume at 0 K. Springs kept the hot anions from pairing. So fast a quench leaves more disorder than a real glass has, and the composition may really crystallise or unmix. VASP then calculated the cells in r²SCAN+rVV10 at one k-point, without spin. A cell counts as relaxed if no force is over 0.15 eV/Å. A learned potential proposes how the ions follow a strain or a field, and directions in which it slides are pinned. That can leave one cell's modulus a fifth too high. The moduli are Voigt's averages, an upper bound. Neighbours are counted within 1.32 times the cation's usual distance to its three nearest anions, and their means are over the cations. The mean bond length averages each kind of bond's median. The formation energy is from the elements' crystals and molecules, whose runs had their own cutoff and k-meshes, with no correction. The electrons' responses are plain r²SCAN's. The spectrum is of independent electrons on a finer mesh, with the empty bands raised by HSE06's shift. Tauc's line is fitted where α is 30,000 to 200,000 per cm, and no gap is given where it ends well below the cells' lowest transitions. The index is at 633 nm, from ε∞ in a finite field, with that spectrum's dispersion.", "check_against_measurements": {"summary": "Against measurements on dense films and bulk glasses of oxides and oxynitrides, this method's mean error, and its root-mean-square error in a change, were: density 1% low and 5% (45 cases); Young's modulus 18% low and 21% (29 cases); index 1% high and 3% (34 cases); dielectric constant κ 3% low and 37% (76 cases); Tauc gap 13% low and 23% (31 cases, and 1 with no value). Over amorphous materials of all sorts, they were 1% high and 2% for 50 bond lengths, and 1% high and 13% for 53 coordination numbers. No formation energy or thermal conductivity was compared.", "properties": {"density": {"bar": "met", "least_change_taken_as_resolved": "12%"}, "Young's modulus": {"bar": "missed, with an error in a change of 21% (23% among films), against a bar of 11% and 64% for predicting no change", "least_change_taken_as_resolved": "26%"}, "refractive index": {"bar": "missed, with an error in a change of 4.1% among films, against a bar of 3.5% and 19% for predicting no change", "least_change_taken_as_resolved": "7%"}, "dielectric constant κ": {"bar": "missed, with an error in a change of 37% (45% among films), against a bar of 15% and 90% for predicting no change", "least_change_taken_as_resolved": "57%"}, "Tauc gap": {"bar": "missed, with an error in a change of 23%, against a bar of 9% and 39% for predicting no change", "least_change_taken_as_resolved": "26%"}, "mean bond length": {"bar": "missed, with an error in a change of 2.7% among films, against a bar of 2% and 22% for predicting no change", "least_change_taken_as_resolved": "4%"}, "mean coordination number": {"bar": "missed, with an error in a change of 13% (15% among films), against a bar of 10% and 69% for predicting no change", "least_change_taken_as_resolved": "17%"}}}, "density_g_per_cm3": {"mean": 2.752, "standard_error": 0.018, "cells": 6}, "youngs_modulus_gpa": {"mean": 104.669, "standard_error": 4.367, "cells": 6}, "refractive_index": {"mean": 1.724, "standard_error": 0.006, "cells": 4}, "static_dielectric_constant": {"mean": 7.841, "standard_error": 0.131, "cells": 4}, "tauc_gap_ev": {"mean": 5.557, "standard_error": 0.101, "cells": 4}, "mean_coordination": {"mean": 4.523, "standard_error": 0.028, "cells": 6}, "mean_bond_length_angstrom": {"mean": 1.938, "standard_error": 0.004, "cells": 6}, "formation_energy_ev_per_atom": {"mean": -2.382, "standard_error": 0.01, "cells": 6}, "reuss_lower_bound_on_youngs_modulus_gpa": 96.769, "neighbours": {"Ca": {"N": {"number": 1.651, "median_distance_angstrom": 2.536}, "O": {"number": 4.27, "median_distance_angstrom": 2.404}}, "N": {"Ca": {"number": 0.825, "median_distance_angstrom": 2.536}, "Si": {"number": 2.532, "median_distance_angstrom": 1.714}}, "O": {"Ca": {"number": 1.15, "median_distance_angstrom": 2.404}, "Si": {"number": 1.739, "median_distance_angstrom": 1.653}}, "Si": {"N": {"number": 1.772, "median_distance_angstrom": 1.714}, "O": {"number": 2.261, "median_distance_angstrom": 1.653}}}, "spectrum": {"note": "Near and below the gap it includes the defect states that so fast a quench leaves.", "photon_energy_ev": [4.6, 5.1, 5.6, 6.1, 6.6, 7.1, 7.6, 8.1, 8.6], "epsilon_2": [0.009, 0.017, 0.05, 0.15, 0.402, 0.758, 1.263, 1.793, 2.222]}, "notes_on_the_results": {"remarks": ["HSE06's highest filled and lowest empty levels at Γ, which may be a defect's, lie 4.77, 4.12, 4.76, 4.78 eV apart in the cells. It puts the six levels on each side of the gap 1.01 eV further apart, on average, than r²SCAN does.", "Tauc's line is fitted to the cells' mean r²SCAN spectrum of independent electrons, raised by that much, where α is 30,000 to 200,000 cm⁻¹. α first reaches 10,000 cm⁻¹ at 5.75 eV and 100,000 cm⁻¹ at 6.95 eV.", "The cells' own indices are 1.734, 1.717, 1.709, 1.735, and those cells' mean density is 2.737 g/cm³."]}, "run_times": ["melt and quench on the learned potential PET-MAD-S 1.6 (with VASP's single points, to correct its pressure), 6 runs (97 to 104 atoms): 4,224 to 8,028 s each on 4 vCPUs (AMD EPYC).", "r²SCAN+rVV10 relaxation in VASP, 6 runs (97 to 104 atoms): 223 to 2,918 s each on 16 vCPUs (AMD EPYC, Intel Xeon).", "r²SCAN response to a field in VASP, 4 runs (97 to 104 atoms): 897 to 1,979 s each on 16 vCPUs (AMD EPYC, Intel Xeon).", "r²SCAN+rVV10 force constants in VASP, 4 runs (97 to 104 atoms): 477 to 1,005 s each on 16 vCPUs (AMD EPYC, Intel Xeon).", "r²SCAN+rVV10 elastic constants in VASP, 6 runs (97 to 104 atoms): 618 to 1,439 s each on 16 vCPUs (AMD EPYC, Intel Xeon).", "HSE06 levels in VASP, 4 runs (97 to 104 atoms): 109 to 413 s each on 16 vCPUs (AMD EPYC, Intel Xeon).", "r²SCAN optical spectrum in VASP, 4 runs (97 to 104 atoms): 509 to 714 s each on 16 vCPUs (AMD EPYC, Intel Xeon)."]}